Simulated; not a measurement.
{"property": "how strain changes a hop's barrier", "host": "zinc-blende BN", "formula": "BN", "defect": "Ti on a site of B paired with a vacancy of B", "symbol": "Ti_B–v_B", "method": "Plane-wave PAW DFT, in a supercell of 256 sites with one k-point away from Γ, Gaussian smearing of 0.01 eV and no symmetry, at 0 K and without vibrations, dispersion or spin–orbit coupling. The starts are the lowest form and the highest saddle of the lowest path for long-range travel that a search with elastic bands had found in r²SCAN, without strain and with an older build. That path keeps the vacancy within 3.7 Å of the guest. r²SCAN relaxed the atoms to 0.005 eV/Å without strain, and to 0.01 at each strain of the series. The saddle, to twice those forces, came from a minimum-mode search that tested its curvature and order once but not its ends, and was mostly followed by relaxations across that mode and our own Newton steps along it. HSE06 and PBEsol each moved the atoms again, without strain. Each method has its own lattice and elastic constants, and its cutoff's middle is 570 eV in r²SCAN, 510 eV in HSE06 and 510 eV in PBEsol. Each relaxed cell was searched for lower electronic states. A strained one starts from the unstrained structure and magnetic order, so another form may come lower under strain. Dipoles come from the stress less the perfect supercell's, averaged over the defect's own symmetry. Charged formation energies have Kumagai and Oba's correction, with r²SCAN's static permittivity and its slope in the strain. Their dipoles take the band edge's own slope, in place of the program's estimated offset. A barrier is a plain difference of energies.", "known_error": "This kind missed its check against measurements. The main methods missed five measured migration volumes, all small, by 93% of their mean size on average. Only one was in a host with a gap, germanium, where r²SCAN has the right sign but over twice the size. No saddle's anisotropy was checked. A migration volume can depend on the supercell's size, mostly in oxides and Ge. In r²SCAN a larger supercell changed 13 of 77 migration volumes by over 10% and 0.5 Å³, with a median of 19% among those. Ten of them were among the 32 in oxides, and two among the five in Ge.", "definitions": "Strain and stress are positive in tension. The conventional cell's a lies along x and its b in the plane of x and y, and tensors are listed as xx, yy, zz, yz, xz and xy. The elastic dipole is minus the formation energy's slope in the strain, with the atoms' chemical potentials fixed. The relaxation volume is that energy's slope in the pressure, where 1 Å³ is 6.24 meV/GPa. It's the crystal's change of volume at a fixed number of sites. An atom's listed neighbours are only its nearest, and may leave out bonds that are over about a tenth longer. So these volumes and the series leave out the new site that a vacancy's atom may take elsewhere, which its formation volume and enthalpy would include. A charged defect's values depend on where its electrons go, and have the Fermi level tied to the valence band's top unless they name the conduction band. Where a strain splits either edge, dipoles and slopes take its mean. The barrier is the saddle's energy over the lowest form's, which needn't lie beside it, and leaves out the defect's formation. The migration dipole is the saddle's less the mean over the lowest form's orientations, and a positive migration volume means that pressure raises the barrier. Under biaxial strain the crystal is a film on the named plane with a free face, and under uniaxial stress a bar along the named direction with free sides, both by linear elasticity. Slopes are for the printed orientation under each equivalent plane or direction. The series takes at each sign the one that lowers the energy most, as if the defect could turn, and does so for the form and the saddle separately, so it gives the easiest copy of this hop, which needn't be enough for long-range travel. The barrier's slopes hold only while a strain splits the lowest form's orientations by less than kT.", "notes": ["This charge needn't be the stable one at a given Fermi level."], "host_crystal": {"space_group": "F-43m", "a_b_c_Å": {"r²SCAN": [3.61, 3.61, 3.61], "HSE06": [3.596, 3.596, 3.596], "PBEsol": [3.606, 3.606, 3.606]}, "volume_per_atom_Å3": {"r²SCAN": 5.88, "HSE06": 5.81, "PBEsol": 5.86}, "bulk_modulus_GPa": {"r²SCAN": 390, "HSE06": 404, "PBEsol": 386}, "elastic_constants_in_r²SCAN_GPa": {"C11": 823, "C12": 174, "C44": 467}, "band_gap_eV": {"r²SCAN": 5.0, "HSE06": 5.8, "PBEsol": 4.29}, "gap_under_pressure_meV_per_GPa": {"r²SCAN": 3.3, "HSE06": 3.3, "PBEsol": 2.7}}, "lowest_form": {"charge": -2, "net_spin_μB": 0, "structure_in_r²SCAN": {"point_group_within_0.04_Å": "m", "in_words": "One Ti lies between the sites, with 1 N at 1.67 Å, 2 N at 1.92 Å, 2 N at 2.13 Å and 2 B at 2.19 Å. A site of B, which in the perfect crystal has 4 neighbours at a mean 1.56 Å, is empty, with 1 N at 1.61 Å and 3 N at 1.79 to 1.91 Å from its middle. A site of B, which in the perfect crystal has 4 neighbours at a mean 1.56 Å, is empty, with 4 N at 1.70 to 1.81 Å from its middle. The host's other largest moves are N by 0.45 Å.", "nearest_atoms_Å": ["Ti -0.12 -0.12 0.19", "N -1.76 -1.76 -1.04", "N 0.11 0.11 -1.44", "N 1.93 1.93 -1.10", "N 1.88 -0.06 0.90", "N -0.06 1.88 0.90", "N 0.20 -1.86 0.94", "N -1.86 0.20 0.94", "B 1.08 -0.94 1.83", "B -0.94 1.08 1.83"]}, "Bader_charges_and_volumes_in_r²SCAN": "Ti +2.01 e and 6.8 Å³; the perfect host's B +2.26 e and 1.5 Å³; the perfect host's N -2.26 e and 10.3 Å³", "elastic_dipole_eV": {"r²SCAN": [22.4, 22.4, 41.4, -5.6, -5.6, -11.5], "HSE06": [23.0, 23.0, 42.7, -3.8, -3.8, -10.7], "PBEsol": [20.9, 20.9, 38.3, -6.7, -6.7, -11.8]}, "relaxation_volume_Å3": {"r²SCAN": 11.8, "HSE06": 11.7, "PBEsol": 11.1}, "relaxation_volume_with_the_Fermi_level_at_the_conduction_band_Å3": {"r²SCAN": 10.7, "HSE06": 10.7, "PBEsol": 10.2}}, "saddle": {"charge": -2, "net_spin_μB": 0, "structure_in_r²SCAN": {"point_group_within_0.04_Å": "1", "in_words": "One Ti lies between the sites, with 3 N at 1.74 to 1.83 Å, 2 B at 2.22 to 2.23 Å, 3 N at 2.27 to 2.35 Å, 1 B at 2.48 Å and 1 N at 2.51 Å. One B lies between the sites, with 1 N at 1.41 Å and 1 N at 1.60 Å. A site of B, which in the perfect crystal has 4 neighbours at a mean 1.56 Å, is empty, with 1 N at 1.54 Å and 3 N at 1.82 to 1.93 Å from its middle. A site of B, which in the perfect crystal has 4 neighbours at a mean 1.56 Å, is empty, with 4 N at 1.60 to 1.70 Å from its middle. A site of B, which in the perfect crystal has 4 neighbours at a mean 1.56 Å, is empty, with 4 N at 1.65 to 1.69 Å from its middle. The host's other largest moves are N by 0.41 Å.", "nearest_atoms_Å": ["Ti -0.20 -1.26 0.31", "B 0.50 1.03 -0.34", "N 0.20 0.93 1.03", "N -1.58 -2.61 -0.90", "N 1.98 1.10 -0.95", "N 0.27 -0.61 -1.23", "N 0.31 2.75 -0.96", "N -1.68 2.85 1.00", "N -1.64 0.90 -0.99", "N 2.02 -0.96 1.00", "N -1.76 -0.67 1.05", "N 0.36 -2.83 1.07", "B -0.77 0.20 1.89", "B 1.23 -1.82 1.93", "N 0.20 -0.86 2.75"]}, "Bader_charges_and_volumes_in_r²SCAN": "Ti +1.98 e and 6.7 Å³; B +2.14 e and 2.0 Å³", "elastic_dipole_eV": {"r²SCAN": [22.9, 24.6, 46.4, -11.8, -4.6, -10.0], "HSE06": [23.2, 24.0, 46.8, -12.5, -5.0, -10.2], "PBEsol": [20.8, 22.6, 43.7, -12.3, -5.3, -9.7]}, "relaxation_volume_Å3": {"r²SCAN": 12.8, "HSE06": 12.4, "PBEsol": 12.0}, "relaxation_volume_with_the_Fermi_level_at_the_conduction_band_Å3": {"r²SCAN": 11.8, "HSE06": 11.4, "PBEsol": 11.2}}, "hop": {"largest_moves_between_its_ends": "B by (1.8, -1.7, 0.0) Å and Ti by (-0.7, -0.6, -0.3) Å", "barrier_eV": {"r²SCAN": 4.93, "HSE06": 5.05, "PBEsol": 4.65}, "migration_dipole_eV": {"r²SCAN": [-5.8, -4.1, 17.8, -11.8, -4.6, -10.0], "HSE06": [-6.3, -5.6, 17.2, -12.5, -5.0, -10.2], "PBEsol": [-5.8, -4.1, 17.1, -12.3, -5.3, -9.7]}, "migration_volume_Å3": {"r²SCAN": 1.1, "HSE06": 0.7, "PBEsol": 1.0}, "slopes_of_the_barrier": {"meV_per_%_of_biaxial_strain": {"(0 0 1)": {"r²SCAN": 174, "HSE06": 195, "PBEsol": 177}, "(0 1 0)": {"r²SCAN": -137, "HSE06": -134, "PBEsol": -131}, "(1 0 0)": {"r²SCAN": -161, "HSE06": -144, "PBEsol": -157}}, "meV_per_%_of_strain_under_uniaxial_stress": {"[1 1 0]": {"r²SCAN": 187, "HSE06": 199, "PBEsol": 185}, "[1 -1 0]": {"r²SCAN": -12, "HSE06": -2, "PBEsol": -6}, "[1 0 -1]": {"r²SCAN": -115, "HSE06": -118, "PBEsol": -119}, "[0 1 1]": {"r²SCAN": 36, "HSE06": 51, "PBEsol": 43}, "[0 1 -1]": {"r²SCAN": -198, "HSE06": -197, "PBEsol": -201}, "[1 0 1]": {"r²SCAN": -23, "HSE06": -18, "PBEsol": -14}}}, "classical_rates_with_an_assumed_prefactor_of_1e13_per_s": {"at_400_°C": {"log10_of_hops_per_s": {"r²SCAN": -23.9, "HSE06": -24.8, "PBEsol": -21.8}, "factor_at_1_GPa_of_pressure": {"r²SCAN": 0.89, "HSE06": 0.93, "PBEsol": 0.9}, "range_of_the_methods_in_decades": 3.0}}}, "agreement_of_the_methods": "Each of the defect's volumes and slopes has 3 methods. Of the 14 that aren't close to zero, they agree on every sign, and their range is a median 7% of the largest size.", "series_in_r²SCAN": {"hydrostatic_pressure": {"volume_change_%": [-1.5, 0.0, 1.5], "pressure_GPa": [6.04, 0.0, -5.69], "lowest_form": {"mean_distance_from_Ti_to_its_1_nearest_N_Å": [1.661, 1.667, 1.672], "mean_distance_from_an_empty_site_of_B_to_its_neighbours_Å": [1.738, 1.751, 1.763]}, "saddle": {"mean_distance_from_Ti_to_its_3_nearest_N_Å": [1.79, 1.797, 1.803], "mean_distance_from_an_empty_site_of_B_to_its_neighbours_less_any_that_has_left_its_site_Å": [1.693, 1.704, 1.716]}, "barrier_eV": [4.97, 4.931, 4.891]}, "biaxial_strain_on_(0 0 1)_unless_another_is_named": {"strain_%": [-2.0, -1.0, 0.0, 1.0, 2.0], "stress_GPa": [-19.91, -9.59, 0.0, 8.9, 17.17], "volume_change_per_unit_strain": 1.58, "lowest_form": {"plane": ["(0 0 1)", "(0 0 1)", null, "(0 1 0)", "(0 1 0)"], "mean_distance_from_Ti_to_its_1_nearest_N_Å": [1.659, 1.663, 1.667, 1.674, 1.681], "mean_distance_from_an_empty_site_of_B_to_its_neighbours_Å": [1.728, 1.74, 1.751, 1.764, 1.777]}, "saddle": {"plane": ["(0 0 1)", "(0 0 1)", null, "(1 0 0)", "(1 0 0)"], "mean_distance_from_Ti_to_its_3_nearest_N_Å": [1.785, 1.791, 1.797, 1.804, 1.811], "mean_distance_from_an_empty_site_of_B_to_its_neighbours_less_any_that_has_left_its_site_Å": [1.682, 1.693, 1.704, 1.717, 1.731]}, "barrier_eV": [4.941, 4.935, 4.931, 4.847, 4.734]}, "uniaxial_stress_along_[1 1 0]_unless_another_is_named": {"strain_%": [-1.0, 0.0, 1.0], "stress_GPa": [-9.6, 0.0, 8.99], "volume_change_per_unit_strain": 0.79, "lowest_form": {"direction": ["[1 1 0]", null, "[1 0 -1]"], "mean_distance_from_Ti_to_its_1_nearest_N_Å": [1.666, 1.667, 1.674], "mean_distance_from_an_empty_site_of_B_to_its_neighbours_Å": [1.744, 1.751, 1.756]}, "saddle": {"direction": ["[1 1 0]", null, "[0 1 -1]"], "mean_distance_from_Ti_to_its_3_nearest_N_Å": [1.796, 1.797, 1.804], "mean_distance_from_an_empty_site_of_B_to_its_neighbours_less_any_that_has_left_its_site_Å": [1.699, 1.704, 1.711]}, "barrier_eV": [4.95, 4.931, 4.835]}}, "run_times": ["r²SCAN relaxation and search for lower states of the perfect supercell, in the DFT code (256 atoms): 100 s on 8 vCPUs (AMD EPYC).", "r²SCAN relaxation and search for lower states, in the DFT code (255 atoms): 289 s on 8 vCPUs (AMD EPYC 9755).", "r²SCAN relaxations and searches for lower states under strain of the perfect supercell, in the DFT code, 7 runs (256 atoms): 153 to 431 s each on 8 vCPUs (AMD EPYC).", "r²SCAN relaxations and searches for lower states under strain, in the DFT code (255 atoms): 1,677 s on 8 vCPUs (AMD EPYC 9755).", "r²SCAN saddle search and search for lower states, in the DFT code (255 atoms): 1,300 s on 8 vCPUs (Intel Xeon).", "r²SCAN saddle searches and searches for lower states under strain, in the DFT code (255 atoms): 2,529 s on 8 vCPUs (AMD EPYC 9755).", "HSE06 relaxation and search for lower states of the perfect supercell, in the DFT code (256 atoms): 29 s on one H200.", "HSE06 relaxation and search for lower states, in the DFT code (255 atoms): 31 s on one H100.", "HSE06 saddle search and search for lower states, in the DFT code (255 atoms): 37 s on one H100.", "PBEsol relaxation and search for lower states of the perfect supercell, in the DFT code (256 atoms): 63 s on 8 vCPUs (AMD EPYC).", "PBEsol relaxation and search for lower states, in the DFT code (255 atoms): 145 s on 8 vCPUs (AMD EPYC 9755).", "PBEsol saddle search and search for lower states, in the DFT code (255 atoms): 194 s on 8 vCPUs (AMD EPYC 9755)."]}